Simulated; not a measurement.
{"formula": "Tb3CuSnS7", "space_group": "P6_3", "property": "point defect", "of": {"defect": "Zr on Tb's site"}, "method": {"name": "HSE06 supercell at one k-point, with the atoms held where r²SCAN left them after a search in PBEsol, and corrected for its size", "program": "VASP 6.6.1, with our DFT code for the band gap and the permittivities, and pydefect 0.10.1 for the correction"}, "notes": ["Charges from +1 to −1 were calculated, in a supercell of 48 atoms whose images lie 9.8 Å apart. There, at one mean-value k-point, away from Γ, VASP relaxed eleven defect structures with PBEsol, and then, with r²SCAN, the best at each charge that the defect held. A relaxation stops, often at its first step in the second functional, once it is predicted to gain under 4 meV more in the first or 8 meV in the second, and that gain is counted. One that runs out of steps may have up to 50 meV left. The size correction (after Kumagai and Oba) uses a static permittivity of 14.5 to 15.6 by axis.", "Where Zr has a partly filled d or f shell, its levels are less sure, since its structures and spins come from semilocal functionals, and a hybrid too can misplace such a shell.", "Only the nearest neighbours are listed, so longer bonds may be left out.", "The remaining notes are on the crystal's structure and ground state.", "Tb is calculated as trivalent, with its 4f electrons held in the core, so their moment and levels are left out. Its PAW file is pslibrary's, regenerated with an added f projector that was set by agreement with VASP.", "r²SCAN puts Cu's and Ag's filled d levels too high, so such a compound's gap is typically 0.6 to 1.1 eV too narrow, and can close.", "The ground state's values with spin–orbit coupling are our DFT code's without it, plus the changes that VASP finds in r²SCAN, since our DFT code can't add it with our PAW files that hold 4f electrons in the core."], "caution": "Some of these results are doubtful; see the notes after them.", "structure": {"cell": {"a": 9.756, "c": 6.251}, "sites": [["Tb", "6c", 0.1522, 0.3601, 0], ["Cu", "2a", 0, 0, 0.1122], ["Sn", "2b", "1/3", "2/3", 0.4342], ["S", "2b", "1/3", "2/3", 0.815], ["S", "6c", 0.0829, 0.5615, 0.2555], ["S", "6c", 0.1152, 0.2604, 0.5802]], "relaxed_in": "r²SCAN", "starting_structure": "a calculated one from the Materials Project"}, "values": {"host_band_gap_eV": 2.56, "stable_charges": null, "transition_levels": [{"charges": "+1/-1", "above_valence_band_eV": null, "below_conduction_band_eV": null}]}, "ground_state": {"method": "r²SCAN", "program": "our DFT code", "energy_above_hull_meV_per_atom": 1, "magnetic_order_without_4f_moments": "none"}, "notes_on_the_results": {"notes": ["VASP then ran HSE06 on two of the defect's structures and on the perfect cell, with the atoms held. Those are the states that were stable in r²SCAN or might become so, with any other spin that lay lowest in PBEsol but that neither of the two could hold, and the hybrid hasn't tested any other charge. The valence-band top is the perfect cell's highest level, moved by r²SCAN's step from its k-point to the true top, and the gap of 2.6 eV is HSE06's by our DFT code. These values leave out spin–orbit coupling, which hardly changes the ground state's gap. The 4f electrons of Tb are held in the core, so any band edge, level or trapping that they would bring is left out.", "The study in r²SCAN has these doubts. At a charge of −1, but for the move of the conduction-band bottom to HSE06's, electrons are bound hardly more deeply than in the perfect crystal, if at all, and may lie on the host. So that charge isn't counted. Whether a charge more negative than 0 is stable isn't known, since that turns on an energy that this method can't give. The hybrid ran only on its structures, so a level beside a charge of −1 isn't settled here either.", "As the Fermi level rises through the gap, the defect's charge seems to go from +1 to −1. (+1/−1) isn't settled: at a charge of 0, the search for a trapped electron found only one that has at most a quarter of its orbital on any one atom, and whose depth this method can't give. Such a carrier can still be a small polaron that one atom shares with its neighbours. By r²SCAN or r²SCAN+rVV10, with the self-interaction taken out, most that we examined had over two thirds of their orbital on seven atoms. Whatever that state's energy, the charges +1 and −1 cross 2.01 eV above the valence-band top and 0.55 eV below the conduction-band bottom, so the donor level is at least that deep. The charge of −1 may not be stable at all, since the state at a charge of 0 may lie lower.", "Counting from the valence-band top, the study from r²SCAN's energies, in the same gap, has (+1/−1) unsettled at 2.00 eV. Not all of that study's levels are settled.", "At a charge of +1, it has 7 S at 2.54 to 3.08 Å and 1 Cu at 2.99 Å, where Tb had 7 S at 2.73 to 3.15 Å and 1 Cu at 3.13 Å. At a charge of −1, it has 7 S at 2.55 to 3.01 Å and 1 Cu at 3.19 Å, where Tb had 7 S at 2.73 to 3.15 Å and 1 Cu at 3.13 Å.", "HSE06 often makes so wide a gap too narrow, by a few tenths of an eV or, in the widest, by over 2 eV, so levels may lie further from one edge or both than is given, and one just inside the true gap may be missed."], "on_the_method": {"known_error": "Twenty donors' levels were 0.13 eV from measured ones on average, but the eight deeper than 0.1 eV were 0.3 off and the worst 1.2."}}, "run_times": {"this_property": ["Our DFT code, r²SCAN single point (24 atoms, 36 k-points): 23 s on 4 vCPUs (AMD EPYC).", "Our DFT code, HSE06 single point with band energies (24 atoms, 36 k-points, bands at 1 k-point): 4.8 min on 16 vCPUs (AMD EPYC).", "Our DFT code, r²SCAN single point with band energies (24 atoms, 45 k-points, bands at 4 k-points): 35 s on 4 vCPUs (AMD EPYC).", "Our DFT code, r²SCAN DFPT Γ-point phonons, permittivity and Born charges with their ground state (24 atoms, 45 k-points, 288-point k-mesh for the field's response in a reduced basis): 32 min on 16 vCPUs (AMD EPYC).", "pydefect, finite-size charge corrections, 16 runs: 2 s each on 4 vCPUs (Intel Xeon), summing to 32 s.", "Its runs, timed or not, include those on the perfect crystal, and the semilocal search for the defect's structures."]}}